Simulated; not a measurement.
{"fragment": "Ru(EtCp)2", "formula": "RuC14H18", "abbreviations": {"EtCp": "ethylcyclopentadienyl, C7H9"}, "face": "RuAl(100)", "about": "Part of a network of reactions for the thermal atomic layer deposition of RuAl on itself. The slab was cut from the crystal at rev-vdW-DF2's lattice (a = 2.993 Å), and is 8.8 Å thick, with its lowest 57% of atoms held and Al outermost. In rev-vdW-DF2 it had the lowest surface energy of 8 endings of 5 low-index faces that aren't polar, each in its smallest cell, at chemical potentials midway between those of the film's equilibria with its two neighbouring solids. In rev-vdW-DF2's tests of this slab with Cl, CO and an adatom, a finer k-mesh than the energies' moved an energy of adsorption by up to 0.02 eV (0.9%), a wider cell (where the site was the same) by 0.02 eV (0.9%), and more held layers by 0.02 eV (1.2%), where the percentages are of those energies' mean size.", "method": "Plane-wave PAW DFT. rev-vdW-DF2 made the structures and vibrations, from starts that learned potentials proposed, and r²SCAN+rVV10, optB88-vdW and RPBE are single points on those structures. optB88-vdW is close kin to rev-vdW-DF2, so their agreement shows little, and RPBE has no dispersion, so it binds large fragments too weakly. A star marks what is adsorbed. Each fragment is alone in its cell on a clean face, where a film that grows is crowded and rough. Energies are electronic, with no zero-point energy unless they say so. The slab is Al72Ru54, with its lowest 72 atoms held, in a cell of 1.61 nm² by 30 Å, with a dipole correction. Its k-mesh is 2×2 shifted for structures and 3×3 for energies, which are extrapolated from a Gaussian smearing of 0.2 eV. Each energy had a search for lower electronic states. rev-vdW-DF2's also tested for a magnet, and the other methods have spin only where it found one. Free molecules and solids were relaxed in rev-vdW-DF2 too, in cells and meshes of their own, and each method has one cutoff for them and the slab. Atoms count as bonded within 1.22 times the sum of their covalent radii plus 0.1 Å, and hollows of different stacking aren't told apart. Wavenumbers are with the slab held still, so by the reduced mass the stretch of a bond to one of its atoms is too low, by up to about half where that atom is much the lighter.", "search": "The learned potential PET-MAD relaxed 112 starts, which were made by bringing the free molecule down onto the face, so a form that lies behind a barrier isn't among them. It then tried 96 changes to the lowest. Another learned potential relaxed 144 more starts. DFT relaxed 4 of the proposed structures. Its metal stayed off the slab. ", "known_errors": ["Against 9 binding energies of H, O and small molecules on Ru, Rh and Ir, derived from measurements, the mean absolute error was 0.33 eV (29% of the mean size) in rev-vdW-DF2, 0.49 (43%) in r²SCAN+rVV10, 0.33 (29%) in optB88-vdW and 0.29 (25%) in RPBE. In rev-vdW-DF2, all of them were too strong. RPBE's error is mostly that of NH₃ and two alkanes, which it binds too weakly or not at all. In rev-vdW-DF2, 7 differences between them of over 0.2 eV (0.61 on average) were 25% off, and 100% had the right sign. So rev-vdW-DF2 missed our pass mark (0.2 eV and 25%, with differences under 50% off and 85% right in sign). Trends between faces are barely tested. No measured case had a halogen, a precursor or a large ligand, or was on Mo or a compound.", "In all 26 whole reactions that were checked against tabulated enthalpies (of metal halides, carbonyls and RuO₄), all four methods put the way from the gaseous precursor to the film too far uphill, by a mean 1.6 to 1.9 eV a molecule (47% to 57% of the mean size). Their spread doesn't show this error, and how it's shared among the steps is unknown.", "A random 75 early fragments were searched again, about three times as hard and from another seed. In rev-vdW-DF2 that found a state over 0.1 eV lower (3% of a mean formation energy) in 6 of them, by at most 0.8 eV. The larger ones among them had had about 50 to 65 starts on PET-MAD, where later ones have 112."], "adsorption_energy_eV": {"reaction": "Ru(EtCp)2(g) → Ru(EtCp)2*", "rev-vdW-DF2": -0.75, "r²SCAN+rVV10": -0.79, "optB88-vdW": -0.88, "RPBE": 0.29, "range": "1.17 eV, 173% of their mean size (0.13 eV without RPBE)", "signs": "differ, but only by RPBE's"}, "formation_energy_eV": {"reaction": "Ru(solid) + 14 CH4(g) → Ru(EtCp)2* + 19 H2(g)", "rev-vdW-DF2": 13.37, "r²SCAN+rVV10": 15.06, "optB88-vdW": 13.23, "RPBE": 16.28, "range": "3.05 eV, 21% of their mean size (1.83 eV without RPBE)", "signs": "agree"}, "desorption": {"about": "Whole, by detailed balance with an ideal gas, assuming that every collision sticks with no barrier, on 15 sites a nm². It may react sooner. The adsorbate's atoms vibrate harmonically on a rigid slab, with imaginary modes and those under 50 cm⁻¹ raised to that, which understates the entropy of what is loosely bound.", "°C": [200, 300, 400], "rev-vdW-DF2_zero_point_change_on_adsorbing_eV": -0.0, "free_energy_of_adsorption_at_10_Pa_eV": {"rev-vdW-DF2": [0.6, 0.88, 1.14], "r²SCAN+rVV10": [0.56, 0.83, 1.1], "optB88-vdW": [0.47, 0.74, 1.01]}, "log10_rate_constant_per_s": {"rev-vdW-DF2": [10.1, 11.3, 12.2], "r²SCAN+rVV10": [9.7, 11.0, 11.8], "optB88-vdW": [8.7, 10.2, 11.2], "range": [1.4, 1.1, 1.0]}, "unbound_at_this_structure_or_too_weakly_bound_for_a_rate_in": ["RPBE"]}, "in_rev-vdW-DF2": {"bonded": "no bond to the slab", "bonds_to_the_slab_Å": "none, and the nearest contact is 2.49 Å", "own_bonds_Å": {"C2–C6": 1.53, "Ru1–C9": 2.19, "C6–C9": 1.5, "Ru1–C10": 2.18, "C9–C10": 1.44, "Ru1–C12": 2.19, "C10–C12": 1.43, "Ru1–C14": 2.19, "C12–C14": 1.43, "Ru1–C16": 2.18, "C9–C16": 1.44, "C14–C16": 1.43, "C18–C22": 1.52, "Ru1–C25": 2.19, "C22–C25": 1.5, "Ru1–C26": 2.19, "C25–C26": 1.44, "Ru1–C28": 2.2, "C26–C28": 1.44, "Ru1–C30": 2.17, "C28–C30": 1.44, "Ru1–C32": 2.18, "C25–C32": 1.44, "C30–C32": 1.44}, "bader_charge_e": -0.13, "bader_charges_e": {"Ru1": 0.61, "C2": 0.03, "C6": 0.08, "C9": -0.08, "C10": -0.11, "C12": -0.1, "C14": -0.1, "C16": -0.11, "C18": 0.03, "C22": 0.07, "C25": -0.09, "C26": -0.12, "C28": -0.14, "C30": -0.13, "C32": -0.19}, "work_function_eV": {"clean": 3.39, "with_it": 3.03}, "largest_move_of_a_slab_atom_Å": 0.02, "wavenumbers_cm-1": "15 23 29 31 40 41 51 92 97 111 127 172 178 219 232 261 272 333 358 380 396 413 417 451 462 561 573 582 592 615 626 749 767 785 787 796 806 810 820 829 839 851 868 880 892 963 965 999 1007 1023 1029 1032 1040 1043 1044 1046 1057 1183 1190 1201 1215 1229 1250 1291 1301 1332 1345 1350 1355 1357 1367 1368 1382 1404 1426 1435 1441 1446 1451 1454 1458 2768 2907 2927 2946 2948 2950 2989 3009 3010 3012 3103 3115 3122 3123 3128 3132 3138 3148", "structure_Å": "Ru1 0.00 0.00 4.94; C2 -0.02 3.79 5.04; H3 1.01 3.96 5.39; H4 0.04 3.25 4.08; H5 -0.48 4.77 4.86; C6 -0.84 3.00 6.06; H7 -1.88 2.90 5.71; H8 -0.89 3.57 7.01; C9 -0.30 1.63 6.37; C10 -1.09 0.49 6.77; H11 -2.17 0.47 6.87; C12 -0.20 -0.61 7.03; H13 -0.50 -1.60 7.36; C14 1.14 -0.16 6.80; H15 2.04 -0.75 6.92; C16 1.08 1.22 6.40; H17 1.93 1.84 6.15; C18 -3.64 0.42 3.69; H19 -4.71 0.18 3.75; H20 -3.33 0.89 4.63; H21 -3.51 1.16 2.88; C22 -2.82 -0.84 3.41; H23 -3.17 -1.28 2.45; H24 -3.03 -1.61 4.17; C25 -1.34 -0.62 3.33; C26 -0.33 -1.62 3.50; H27 -0.52 -2.66 3.76; C28 0.95 -1.04 3.26; H29 1.91 -1.55 3.32; C30 0.75 0.35 2.94; H31 1.53 1.07 2.70; C32 -0.67 0.60 2.95; H33 -1.14 1.57 2.78"}, "run_times": ["a search for a fragment's poses with the learned potential PET-MAD (159 atoms): 1,028 s on 16 vCPUs (AMD EPYC).", "relaxations with a learned potential, and not DFT (159 atoms): 38 s on one shared H100.", "rev-vdW-DF2 relaxation of a slab, 5 runs (126 to 159 atoms): 84 to 785 s each on 16 vCPUs (AMD EPYC, Intel Xeon).", "rev-vdW-DF2 single point on a slab, with a search for lower electronic states, 3 runs (126 to 159 atoms): 59 to 556 s each on 16 vCPUs (AMD EPYC).", "r²SCAN+rVV10 single point on a slab, with a search for lower electronic states, 2 runs (126 to 159 atoms): 273 to 493 s each on 16 vCPUs (AMD EPYC).", "optB88-vdW single point on a slab, with a search for lower electronic states, 2 runs (126 to 159 atoms): 100 to 184 s each on 16 vCPUs (AMD EPYC).", "RPBE single point on a slab, with a search for lower electronic states, 2 runs (126 to 159 atoms): 68 to 113 s each on 16 vCPUs (AMD EPYC).", "rev-vdW-DF2 force constants of an adsorbate by finite differences in the DFT code, 6 runs (159 atoms): 949 to 1,596 s each on 16 vCPUs (AMD EPYC, Intel Xeon)."]}